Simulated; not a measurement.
{"film": "amorphous In–Ga–Zn oxide (In:Ga:Zn = 5:1:3)", "defect": "an added H₂ molecule", "series": "H₂ molecules in amorphous In–Ga–Zn oxide (In:Ga:Zn = 5:1:3), from site to site", "method": "Plane-wave PAW DFT in our DFT code, at the one k-point (¼, ¼, ¼) and at the film's own fixed lattice. r²SCAN found the structures, with the middle of a smooth cutoff at 330 eV in the searches and then at 540 eV. HSE06, DD-PBE0 and HISS are single points at those structures, at 510 eV. DD-PBE0 has 1/ε∞ = 0.255 of exact exchange, by the film's calculated ε∞, and HISS is a double range-separated hybrid. An even number of electrons was relaxed without spin, and then tested for a lower magnetic state in r²SCAN, but in the hybrids only at saddles with a narrow gap. \"HSE06, relaxed\" is no single point, but has each structure converged again in HSE06. At each charge DFT relaxed starting structures about the site, and for a full shell that stayed there a learned potential proposed more. The lowest form at the site was taken, which needn't be the lowest in the cell. Where hops were searched, it then settled, step by step, into any lower minimum that it reaches with its electrons kept, either over less than 0.2 eV or, if that minimum is no hop away, by a way no higher than its lowest hop. Values are for the settled form unless they say otherwise. Only intact H₂ was searched, and a split pair may lie lower. Its turning is treated as a harmonic vibration, which is crude in a wide void. A formation energy has the Fermi level at the conduction edge, counts O from ½O₂ and H from ½H₂ at rest, and has Kumagai and Oba's correction for a charge's images. A level (q/q′) is the Fermi level at which those charges tie. Levels are counted from the same method's conduction edge in the perfect cell, with its atoms at rest, so a negative one is in the gap and a positive one in the band. That edge is at Γ, from a 2×2×2 mesh. Electrons that spread over more than a quarter of the atoms are the band's, and give no value. Atoms' shares and charges, lengths and harmonic wavenumbers are r²SCAN's. A free energy adds the ideal gas and three modes for each atom that comes or goes, and no other change in the film's vibrations or edges. To see whether the glass itself had relaxed, each full shell's form was undone, with any missing O put back in the best of up to 25 holes. A form one hop away wasn't, and may include such a gain. It's the end of one of the lowest few hops, and others may end lower. In, Ga and Zn count as bonded to O within 2.65, 2.35 and 2.5 Å, and to H within 2.45, 2.2 and 2.25. A bond to O is broken or made if it passes that by 0.15 Å on both sides. Coordinates are in Å from the O, the vacant site, the H or the middle of two H.", "film's_making": "The film is modelled by 6 cubic, periodic and stoichiometric cells of 168 atoms, with no surface and no hydrogen of their own. A learned potential cooled each from a melt, at 10 K/ps from 1,900 to 700 K, at no pressure. 2 more of this film's cells were dropped for beginning to crystallise. r²SCAN relaxed the cells to zero pressure, though a cube keeps a shear stress of about 1 GPa, and aged them: it put a vacancy (neutral, and +2) or a proton at each O, or a hydride beside each metal atom, relaxed, undid that and relaxed again, and kept any form that was over 0.04 eV lower with no O–O or metal–metal bond. A wider search can still find lower ones. A sputtered or ALD film isn't made so, and its structure may differ.", "known_errors": "At 34 sites r²SCAN's search was repeated with twice the effort and another seed. Of their 60 forms, 49 kept their energy within 0.05 eV. Seven came out lower, by up to 0.4 eV (about 30% of r²SCAN's gap), and four higher, by up to 0.75. Forms in five compositions were relaxed again in cells eight times as large, in r²SCAN at the lower cutoff and with no new search. Some bare vacancies then gave their electrons to the band, and fell by 0.4 to 1.5 eV (30% of r²SCAN's gap or more), so the small cell can hold forms that a film wouldn't. They were all three neutral ones whose filled level lay within 0.3 eV of the conduction edge, three of 13 from there to 0.7, and seven of nine at +1 within 0.6, but none of 13 deeper forms. With electrons kept at the defect, 39 levels moved by 0.05 eV (root mean square; 4% of that gap), and 81 formation energies by 0.06, but 20 others, in which more than five atoms move over 0.5 Å, by 0.18 (15%). At the same structures, 16 r²SCAN levels differed in VASP by 0.04 eV, and 40 formation energies by 0.07 (root mean squares; 3 and 5% of the gap). From each method's conduction edge, 29 levels lay on average 0.57 eV higher in r²SCAN than in the RPA with G₀W₀'s edge, and 0.40 higher in HSE06 (19 and 14% of G₀W₀'s gap). DD-PBE0's and HISS's differed from the RPA's by 2 and 5% of it (root mean squares), though their gaps are 17% wider.", "lab_check": "We found no measured energy of H₂ in such a film, so that is unchecked. In crystalline ZnO, r²SCAN's harmonic H–H stretch was 1.4% under the one that measured lines imply.", "cell": {"atoms": "In40 Ga8 Zn24 O96", "side_Å": 12.89, "film's_density_g/cm³": 6.31}, "site": "cell 1, site 89, an O that was chosen beside its cell's widest void", "cell's_gap_eV": {"r²SCAN": 1.08, "HSE06": 2.11, "DD-PBE0": 2.85, "HISS": 3.04, "HSE06, relaxed": 2.16}, "charges": [{"charge": "0", "starting_structures": "33, of which 6 went to another place or bonding", "hydrogen_is": "H₂", "hydrogen": [{"nearest_O_Å": 2.101, "other_H_Å": 0.748, "Bader_charge_e": 0.0}, {"nearest_O_Å": 2.222, "other_H_Å": 0.748, "Bader_charge_e": -0.02}], "from_the_chosen_site_Å": 2.42, "film's_change": {"furthest_move": "Zn by 0.58 Å", "move_over_0.5_Å": "1 Zn", "bonds_broken": "2 Zn–O", "bonds_made": "2 Zn–O"}, "atoms_within_3.5_Å_xyz": "H -0.10 0.11 -0.34; H 0.10 -0.11 0.35; O -0.41 0.42 -2.40; O 0.59 0.66 2.37; O -0.37 -2.25 1.17; Zn 1.11 -2.44 -0.05; O -1.95 1.81 -0.39; Zn 1.56 1.94 1.27; O 1.70 -1.45 -1.72; O 2.50 1.38 -0.33; Zn -2.37 0.27 -1.60; In -1.46 1.66 1.85; In 1.40 1.47 -2.27; O -0.05 3.09 1.02; In -0.16 -1.20 3.07; O -2.05 -1.86 -1.82", "H's_wavenumbers_cm⁻¹": [4272, 595, 572, 525, 396, 258], "formation_energy_eV": {"r²SCAN": 0.26, "HSE06": 0.42, "DD-PBE0": 0.4, "HISS": 0.37, "HSE06, relaxed": 0.43}, "a_lower_form_one_hop_away": {"hop": "from H₂ to one H on metal and a hydroxyl", "barrier_in_r²SCAN_eV": 0.32, "formation_energy_eV": {"r²SCAN": 0.14, "HSE06": 0.23, "DD-PBE0": 0.22, "HISS": 0.25, "HSE06, relaxed": 0.24}}, "to_add_for_a_free_energy_eV": {"for its H, against 0.05 bar of H₂": {"100 °C": 0.61, "250 °C": 0.83, "400 °C": 1.04}}}], "note_on_the_runs": "A run of rough relaxations has up to four, with the time of all and the steps of the longest.", "run_times": ["rough r²SCAN relaxations of a search, in our DFT code, 12 runs (168 to 170 atoms): 42 to 636 s each on 8 vCPUs (AMD EPYC).", "relaxations with a learned potential, and not DFT (170 atoms): 8 s on one shared H100.", "r²SCAN relaxation and single point, in our DFT code, 2 runs (168 to 170 atoms): 172 to 179 s each on 8 vCPUs (AMD EPYC).", "single points in HSE06, DD-PBE0, HISS, with the search for lower states, in our DFT code, 2 runs (168 to 170 atoms): 40 to 48 s each on one H200.", "HSE06 relaxation and single point, in our DFT code, 2 runs (168 to 170 atoms): 23 to 24 s each on one H200.", "r²SCAN force constants by finite differences, in our DFT code (170 atoms): 249 s on 8 vCPUs (AMD EPYC).", "the molecule H₂ in each method, in our DFT code (2 atoms): 44 s on one H200.", "r²SCAN relaxation and single point, in our DFT code (168 atoms): 18 s on one H200.", "single points in r²SCAN, HSE06, DD-PBE0, HISS, with the search for lower states, in our DFT code (168 atoms): 125 s on one H100.", "single points in HSE06, with the search for lower states, in our DFT code (168 atoms): 44 s on one H200."]}